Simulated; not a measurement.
{"formula": "AgAl2", "space_group": "P-3m1", "property": "electron–phonon coupling and superconductivity", "method": {"name": "Harmonic phonons and their coupling to the electrons by linear response in r²SCAN, without spin–orbit coupling, and then the isotropic Eliashberg equations, with an assumed μ* of 0.13, the conventional value (arXiv:cond-mat/9604124), which we take at the phonons' root mean square energy", "program": "dft", "known_error": "In our tests on 39 superconductors it gave 0.3 to 5.5 times the measured transition temperature, and typically 1.3 times, on 20 its λ was typically 1.5 times the value inferred from experiment, and a few metals that hardly superconduct, or don't, got transitions of up to 12 K."}, "notes": ["The mesh of phonons stands for a supercell 12 Å wide. The electrons' smearing of 0.4 eV, with which the phonons were calculated, can hide a weak charge-density wave. For the sums over the Fermi surface, the phonons and their coupling were interpolated onto a much denser mesh.", "With an eighth of the points on the mesh for the Fermi surface, λ comes out within 1%. The full mesh's density of states is within 3% of the converged one. The phonons' own mesh wasn't refined. At q = (0, 0, 0.5) and q = (0.5, 0, 0.5) in the reciprocal axes of the cell that is given, where a distortion would double the primitive cell, the phonons are merely interpolated, so an instability there could be missed.", "A transition temperature of zero means that none was found down to 0.1 K."], "structure": {"cell": {"a": 2.938, "c": 6.57}, "sites": [["Ag", "1a", 0, 0, 0], ["Al", "2d", "1/3", "2/3", 0.3322]], "relaxed_in": "r²SCAN", "starting_structure": "a calculated one from the Alexandria database"}, "values": {"electron_phonon_coupling_lambda": 0.31, "lambda_by_the_element_that_moves": {"Ag": 0.08, "Al": 0.22}, "three_lowest_branches_share_of_lambda_percent": 29, "most_strongly_coupled_share_of_the_zone_that_gives_half_of_lambda_percent": 41, "superconducting_temperature_K": 0.0, "superconducting_temperature_at_other_mu_star_K": {"0.10": 0.12, "0.16": 0}, "superconducting_temperature_anisotropic_K": 0.0, "sommerfeld_coefficient_with_phonon_enhancement_mJ_per_K2_per_mol_of_formula_units": 2.3, "states_of_both_spins_at_fermi_level_per_eV_per_atom": 0.25, "plasma_energy_eV": 8.1, "root_mean_square_fermi_speed_1e6_m_per_s": 1.28, "coupling_weighted_logarithmic_mean_phonon_energy_meV": 21, "coupling_weighted_root_mean_square_phonon_energy_meV": 26, "lambda_times_mean_square_phonon_energy_meV2": 200, "phonon_energy_below_which_half_of_lambda_lies_meV": 24, "highest_phonon_energy_meV": 43}, "ground_state": {"method": "r²SCAN", "program": "dft", "energy_above_hull_meV_per_atom": 4, "magnetic_order": "none"}, "run_times": {"this_property": ["r²SCAN single point (3 atoms, 243 k-points): 7 s on 4 vCPUs (Intel Xeon).", "r²SCAN relaxation (3 atoms, 882 k-points, 4 steps): 9 s on 4 vCPUs (Intel Xeon).", "r²SCAN relaxation (3 atoms, 4,608 k-points, 5 steps): 9 s on 16 vCPUs (Intel Xeon).", "r²SCAN DFPT electron–phonon coupling with its ground state, Boltzmann resistivity and Eliashberg equations (3 atoms, 972 k-points, 36-point q-mesh, 18,432-point fine k- and q-mesh): 20 min on 16 vCPUs (Intel Xeon).", "Together these used 5.3 vCPU-hours."]}}